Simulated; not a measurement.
{"fragment": "HCHO", "formula": "CH2O", "face": "CoSi(100)", "about": "Part of a network of reactions for the thermal atomic layer deposition of CoSi on itself. The slab was cut from the crystal at rev-vdW-DF2's lattice (a = 4.419 Å), and is 7.5 Å thick, with its lowest 50% of atoms held and Co and Si outermost. In rev-vdW-DF2 it had the lowest surface energy, by only 1 to 3%, of 29 endings of 6 low-index faces that aren't polar, each in its smallest cell, at chemical potentials midway between those of the film's equilibria with its two neighbouring solids. In rev-vdW-DF2's tests of this slab with Cl, CO and an adatom, a finer k-mesh than the energies' moved an energy of adsorption by up to 0.008 eV (0.5%), a wider cell (where the site was the same) by 0.005 eV (0.3%), and more held layers by 0.01 eV (0.7%), where the percentages are of those energies' mean size. The clean slab has no moment in rev-vdW-DF2, but r²SCAN+rVV10 has a magnetic state that is 20 meV an atom lower, which isn't used.", "method": "Plane-wave PAW DFT. rev-vdW-DF2 made the structures and vibrations, from starts that learned potentials proposed, and r²SCAN+rVV10, optB88-vdW and RPBE are single points on those structures. optB88-vdW is close kin to rev-vdW-DF2, so their agreement shows little, and RPBE has no dispersion, so it binds large fragments too weakly. A star marks what is adsorbed. Each fragment is alone in its cell on a clean face, where a film that grows is crowded and rough. Energies are electronic, with no zero-point energy unless they say so. The slab is Co48Si48, with its lowest 48 atoms held, in a cell of 1.17 nm² by 22.5 Å, with a dipole correction. Its k-mesh is 2×2 shifted for structures and 3×3 for energies, which are extrapolated from a Gaussian smearing of 0.2 eV. Each energy had a search for lower electronic states. rev-vdW-DF2's also tested for a magnet, and the other methods have spin only where it found one. Free molecules and solids were relaxed in rev-vdW-DF2 too, in cells and meshes of their own, and each method has one cutoff for them and the slab. Atoms count as bonded within 1.22 times the sum of their covalent radii plus 0.1 Å, and hollows of different stacking aren't told apart. Wavenumbers are with the slab held still, so by the reduced mass the stretch of a bond to one of its atoms is too low, by up to about half where that atom is much the lighter.", "search": "The learned potential PET-MAD relaxed 40 starts, which were made by docking it at random sites. It then tried 16 changes to the lowest. Another learned potential relaxed 96 more starts. DFT relaxed 5 of the proposed structures.", "known_errors": ["Against 9 binding energies of H, O and small molecules on Ru, Rh and Ir, derived from measurements, the mean absolute error was 0.33 eV (29% of the mean size) in rev-vdW-DF2, 0.49 (43%) in r²SCAN+rVV10, 0.33 (29%) in optB88-vdW and 0.29 (25%) in RPBE. In rev-vdW-DF2, all of them were too strong. RPBE's error is mostly that of NH₃ and two alkanes, which it binds too weakly or not at all. In rev-vdW-DF2, 7 differences between them of over 0.2 eV (0.61 on average) were 25% off, and 100% had the right sign. So rev-vdW-DF2 missed our pass mark (0.2 eV and 25%, with differences under 50% off and 85% right in sign). Trends between faces are barely tested. No measured case had a halogen, a precursor or a large ligand, or was on Mo or a compound.", "A random 75 early fragments were searched again, about three times as hard and from another seed. In rev-vdW-DF2 that found a state over 0.1 eV lower (3% of a mean formation energy) in 6 of them, by at most 0.8 eV. The larger ones among them had had about 50 to 65 starts on PET-MAD, where later ones have 112."], "first_starts_that_became_something_else_on_PET-MAD": {"HCO* + H*": 1}, "adsorption_energy_eV": {"reaction": "HCHO(g) → HCHO*", "rev-vdW-DF2": -1.47, "r²SCAN+rVV10": -1.71, "optB88-vdW": -1.45, "RPBE": -0.81, "range": "0.90 eV, 66% of their mean size (0.26 eV without RPBE)", "signs": "agree"}, "formation_energy_eV": {"reaction": "CH4(g) + H2O(g) → HCHO* + 2 H2(g)", "rev-vdW-DF2": 0.87, "r²SCAN+rVV10": 0.9, "optB88-vdW": 0.82, "RPBE": 1.56, "range": "0.74 eV, 71% of their mean size (0.08 eV without RPBE)", "signs": "agree"}, "desorption": {"about": "Whole, by detailed balance with an ideal gas, assuming that every collision sticks with no barrier, on 15 sites a nm². It may react sooner. The adsorbate's atoms vibrate harmonically on a rigid slab, with imaginary modes and those under 50 cm⁻¹ raised to that, which understates the entropy of what is loosely bound.", "°C": [200, 300, 400], "rev-vdW-DF2_zero_point_change_on_adsorbing_eV": 0.06, "free_energy_of_adsorption_at_10_Pa_eV": {"rev-vdW-DF2": [-0.2, 0.06, 0.31], "r²SCAN+rVV10": [-0.43, -0.17, 0.08], "optB88-vdW": [-0.17, 0.09, 0.34], "RPBE": [0.47, 0.73, 0.98]}, "log10_rate_constant_per_s": {"rev-vdW-DF2": [2.1, 4.7, 6.4], "r²SCAN+rVV10": [-0.4, 2.6, 4.7], "optB88-vdW": [2.3, 4.9, 6.6], "RPBE": [9.2, 10.5, 11.4], "range": [9.6, 7.9, 6.7], "range_without_RPBE": [2.7, 2.3, 1.9]}}, "in_rev-vdW-DF2": {"bonded": "C to 1 Co; O to 1 Si", "bonds_to_the_slab_Å": {"C1–Co(s)": [1.94], "O4–Si(s)": [1.71]}, "own_bonds_Å": {"C1–H2": 1.13, "C1–H3": 1.1, "C1–O4": 1.39}, "bader_charge_e": -0.93, "bader_charges_e": {"C1": 0.3, "H2": 0.02, "H3": 0.04, "O4": -1.29}, "work_function_eV": {"clean": 4.79, "with_it": 4.8}, "d_band_centre_of_the_bonded_atoms_when_clean_eV": -1.05, "largest_move_of_a_slab_atom_Å": 0.21, "wavenumbers_cm-1": "129 212 216 358 492 606 943 1078 1141 1362 2633 2993", "poses_and_their_eV_above_it_on_the_structures_mesh": [["C to 1 Co; O to 1 Si", 0.0], ["C to 1 Co; O to 1 Co and 1 Si", 0.05], ["C to 1 Co; O to 1 Co and 1 Si", 0.24], ["C to 1 Co; O to 1 Co", 0.38], ["C to 1 Co and 1 Si; O to 1 Co and 1 Si", 0.64]], "structure_Å": "C1 0.00 0.00 1.71; H2 0.63 0.89 2.03; H3 -0.91 -0.08 2.32; O4 0.71 -1.20 1.70; Co(s) 0.11 1.05 0.08; Si(s) 1.31 -1.27 0.10"}, "run_times": ["a search for a fragment's poses with the learned potential PET-MAD (100 atoms): 304 s on 16 vCPUs (AMD EPYC).", "relaxations with a learned potential, and not DFT (100 atoms): 13 s on one shared H100.", "rev-vdW-DF2 relaxation of a slab, 6 runs (96 to 100 atoms): 26 to 149 s each on 16 vCPUs (AMD EPYC).", "rev-vdW-DF2 single point on a slab, with a search for lower electronic states, 4 runs (96 to 100 atoms): 20 to 653 s each on 16 vCPUs (AMD EPYC).", "r²SCAN+rVV10 single point on a slab, with a search for lower electronic states, 2 runs (96 to 100 atoms): 140 to 201 s each on 16 vCPUs (AMD EPYC).", "optB88-vdW single point on a slab, with a search for lower electronic states, 2 runs (96 to 100 atoms): 38 to 74 s each on 16 vCPUs (AMD EPYC).", "RPBE single point on a slab, with a search for lower electronic states, 2 runs (96 to 100 atoms): 33 to 103 s each on 16 vCPUs (AMD EPYC, Intel Xeon).", "rev-vdW-DF2 force constants of an adsorbate by finite differences in the DFT code (100 atoms): 496 s on 16 vCPUs (AMD EPYC)."]}